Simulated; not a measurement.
{"material": "amorphous SiO₂/largely crystalline HfO₂ with an oxide layer of 75% Gd and 25% Li", "family": "dipole layers between amorphous silica and largely crystalline hafnia", "design": {"dopant": "Gd", "codopant": "Li", "share": 25}, "added_cations_1e14_per_cm2": {"Gd": 5.44, "Li": 1.81}, "method": "Learned potentials made this structure. NEP89 quenched the two films, and PET-MAD relaxed them, and then, with every mass set to 25 u, melted the middle of the stack at 5000 K, held it at 3200 K for 4.5 ps, cooled it to 1400 K in 9 ps and then to 100 K, and relaxed it. r²SCAN in VASP at 420 eV (PAW, Γ point, dipole correction) then relaxed it for up to 12 steps, towards 0.12 eV/Å. Atoms tagged 0 stayed where the potentials put them, and those tagged 2 moved as one body. A threshold shift is the vacuum step of a blank, which is the same stack with a layer of HfO₂, less this stack's. The learned potential is poor for open 4f shells, so it melted Y in place of Gd, and only the DFT relaxation tells the two apart. There Gd is trivalent, with its 4f electrons held in the core, so their levels are left out of the gap. Our DFT code has no PAW file of Eu, Gd or Yb with 4f in the core, so VASP calculated these cells. The undoped ones are our DFT code's.", "check_against_measurements": "This method missed its check: for six elements, differences between mean shifts were 0.32 V off, where 0.25 was allowed and predicting no change gives 0.44. That supports a large change's direction, and not its size. The other quantities are unchecked. Measured with Gd alone, in other stacks: about −0.35 V from a cap of unknown dose, though +0.11 V without the gate's silicon overlayer (Caraveo-Frescas et al., Applied Physics Letters, 2012). No measured shift was compared for Li.", "limits": "There is no silicon channel, gate metal or fixed charge, and the layer was put at the interface by hand. The potentials have no explicit long-range electrostatics. PET-MAD's energies favour large dipoles more than r²SCAN's do, so it probably exaggerates differences between layers. The slab's free faces can set its gap. The melt's height is fixed by an assumed volume for each oxide, which the added thickness mostly repeats.", "note": "This is one small glass. Its step scatters from glass to glass by 0.6 to 1.2 V, depending on the layer, so only the mean of many is a prediction. A state's shares are of its weight inside VASP's PAW spheres, and another division would give other shares.", "zero_of_the_shifts": "The blank only adds HfO₂ to HfO₂, which should shift nothing, yet its vacuum step lies 0.26 ± 0.05 V from that of the stack with no layer, for an unknown cause. So the zero of these shifts is unsure by about that much, and those from the blank were mostly more negative than the measured ones.", "threshold_shift_of_all_cells_V": {"mean": -0.629, "standard_error": 0.085, "cells": 126, "mean_from_the_stack_with_no_layer": -0.366}, "r2SCAN": {"vacuum_step_hafnia_less_silica_eV": -1.552, "slab_gap_eV": 3.716, "highest_filled_state_shares": {"O": 0.93, "Si": 0.0, "Hf": 0.01, "Gd": 0.06, "Li": 0.0}, "lowest_empty_state_shares": {"O": 0.14, "Si": 0.0, "Hf": 0.86, "Gd": 0.0, "Li": 0.0}, "threshold_shift_V": -0.138, "largest_force_left_eV_per_angstrom": 0.118, "dopants": {"Gd": {"effective_coordination_number": 5.18, "oxygen_bond_angstrom": 2.296, "share_of_its_oxygens_on_Si": 0.76, "share_of_its_oxygens_on_Hf": 0.36}, "Li": {"effective_coordination_number": 2.93, "oxygen_bond_angstrom": 1.975, "share_of_its_oxygens_on_Si": 1.0, "share_of_its_oxygens_on_Hf": 0.17}}, "Si_O_Si_bridges": 37, "oxygens_on_one_Si": 22, "O_O_bonds": 0}, "structure_from_the_learned_potentials": {"cell_angstrom": [10.5, 10.5, 29.0], "elements": "O O O O O O O O O Si O O Si Si O Si Si Si O O O O O O O Si O O O O O Si O O O O O O O O O O Si Si Si O Si O O O Si O O O Si Si O O Si Si Si O Si O Si Si O O Si O Si Si O Hf O O O O O O O Hf Hf O O O Hf Hf O Hf O O O Hf Hf O Hf O O O Hf O O O O O O Hf O O O O Hf O O Hf O Hf Hf O O O O Hf O Hf O O O O O Hf O Hf Hf O Hf Hf O Hf O Hf O O O Gd O O O Li O Gd Gd Gd O O Li O Gd Gd O O", "tags": "100100010010101110101101110110001101111000110010000000101110111110110000222121121221112121122211111112121211212221111122122112111222221221222122111111111111111111", "positions_angstrom": [[2.523, 2.7, 10.199], [7.977, 2.748, 6.956], [0.426, 9.484, 7.539], [3.657, 6.993, 12.034], [2.584, 2.646, 5.829], [4.185, 0.449, 6.29], [9.515, 9.741, 5.352], [1.871, 5.927, 10.078], [2.039, 4.202, 7.855], [7.746, 1.691, 8.152], [8.922, 8.352, 12.166], [6.371, 1.012, 7.695], [3.344, 1.913, 9.009], [0.568, 9.525, 5.912], [7.12, 9.252, 15.66], [5.065, 4.315, 9.219], [2.3, 6.161, 11.674], [9.56, 9.828, 8.326], [6.588, 10.413, 10.221], [1.297, 8.131, 5.415], [8.563, 5.311, 10.414], [4.154, 0.727, 9.709], [8.597, 4.931, 5.715], [8.102, 3.29, 12.072], [7.793, 2.484, 9.65], [1.122, 1.866, 14.823], [0.085, 3.268, 6.327], [7.723, 6.396, 14.127], [4.828, 3.823, 10.808], [8.351, 9.051, 7.571], [9.152, 0.88, 8.156], [5.559, 10.349, 6.948], [2.642, 4.605, 12.168], [1.031, 6.796, 12.426], [2.138, 6.81, 7.591], [9.084, 0.557, 11.756], [9.679, 9.301, 9.823], [3.248, 2.072, 12.471], [0.31, 2.52, 13.584], [9.245, 4.48, 8.299], [2.243, 1.184, 7.981], [7.773, 6.522, 7.666], [8.783, 3.588, 10.654], [4.478, 8.42, 12.267], [9.147, 3.828, 6.791], [1.614, 5.299, 5.532], [3.398, 3.337, 11.497], [8.038, 7.598, 5.329], [1.598, 0.23, 5.579], [6.657, 4.666, 8.926], [1.607, 3.85, 6.337], [4.051, 5.562, 8.849], [10.165, 6.702, 6.695], [6.602, 9.758, 5.808], [6.492, 2.436, 14.755], [1.216, 6.734, 6.256], [1.664, 0.379, 14.416], [3.525, 9.373, 13.207], [5.164, 9.926, 9.709], [2.69, 1.112, 6.412], [6.506, 5.618, 14.871], [6.669, 5.709, 16.442], [4.062, 7.12, 15.586], [4.48, 8.883, 10.701], [9.678, 9.573, 11.436], [8.066, 5.465, 8.846], [4.458, 2.993, 8.418], [5.852, 1.606, 13.494], [8.619, 6.443, 6.293], [5.19, 9.317, 8.18], [2.451, 5.576, 8.603], [8.099, 9.102, 5.959], [5.524, 3.881, 21.853], [4.054, 7.381, 23.241], [2.758, 2.134, 23.616], [4.596, 3.518, 18.548], [5.201, 9.131, 23.666], [6.771, 5.539, 19.998], [4.003, 5.926, 16.754], [8.053, 3.882, 21.663], [7.052, 3.8, 17.955], [6.64, 5.631, 22.144], [1.39, 2.134, 22.141], [1.931, 2.141, 19.918], [2.488, 2.699, 15.159], [1.466, 7.046, 17.926], [1.391, 9.133, 22.138], [0.296, 5.458, 18.091], [10.452, 2.131, 23.667], [2.9, 0.119, 19.444], [7.089, 0.284, 17.801], [2.759, 9.136, 23.613], [2.757, 5.637, 23.614], [4.054, 0.381, 23.243], [8.191, 4.005, 19.545], [3.944, 8.806, 18.9], [2.938, 4.065, 19.56], [6.418, 4.038, 14.433], [1.866, 3.942, 17.837], [4.009, 5.842, 19.448], [5.574, 9.239, 17.687], [2.804, 7.383, 21.656], [1.658, 9.122, 20.078], [5.199, 5.63, 23.666], [1.925, 0.526, 17.849], [8.008, 5.634, 23.62], [7.137, 2.099, 19.911], [5.927, 2.079, 18.003], [0.274, 3.883, 21.854], [6.734, 9.236, 20.052], [0.275, 7.383, 21.853], [10.452, 9.133, 23.666], [9.305, 7.382, 23.246], [10.006, 3.568, 18.916], [0.128, 1.809, 16.101], [5.608, 5.433, 18.096], [9.028, 5.932, 18.94], [7.739, 8.359, 13.957], [4.053, 3.88, 23.244], [8.054, 0.382, 21.662], [9.105, 8.902, 19.104], [8.01, 2.134, 23.621], [8.055, 7.381, 21.662], [0.69, 2.055, 18.045], [1.496, 5.535, 20.032], [6.641, 2.133, 22.146], [5.483, 2.012, 15.997], [4.47, 8.585, 16.161], [6.316, 7.467, 18.231], [2.804, 0.383, 21.657], [5.526, 0.383, 21.854], [9.306, 0.381, 23.245], [0.275, 0.382, 21.85], [1.389, 5.634, 22.14], [2.622, 7.384, 19.45], [5.2, 2.132, 23.671], [6.642, 9.132, 22.143], [8.217, 0.14, 19.543], [5.528, 7.382, 21.853], [9.304, 3.882, 23.248], [8.009, 9.135, 23.619], [7.86, 7.476, 19.55], [2.801, 3.883, 21.659], [10.451, 5.633, 23.668], [4.68, 0.625, 18.563], [2.209, 4.874, 15.663], [0.734, 9.79, 11.887], [0.22, 5.177, 16.18], [6.002, 8.534, 12.853], [9.692, 6.605, 11.773], [7.994, 1.928, 15.017], [7.084, 1.385, 11.649], [1.259, 8.671, 13.782], [0.78, 1.6, 11.716], [2.573, 7.071, 14.94], [9.564, 0.96, 18.338], [9.035, 3.123, 13.798], [10.289, 3.124, 10.588], [8.81, 0.16, 16.109], [3.84, 0.879, 14.216], [5.12, 6.447, 14.513], [9.613, 9.18, 14.646]]}, "structure_after_r2SCAN": {"cell_angstrom": [10.5, 10.5, 29.0], "elements": "O O O O O O O O O Si O O Si Si O Si Si Si O O O O O O O Si O O O O O Si O O O O O O O O O O Si Si Si O Si O O O Si O O O Si Si O O Si Si Si O Si O Si Si O O Si O Si Si O Hf O O O O O O O Hf Hf O O O Hf Hf O Hf O O O Hf Hf O Hf O O O Hf O O O O O O Hf O O O O Hf O O Hf O Hf Hf O O O O Hf O Hf O O O O O Hf O Hf Hf O Hf Hf O Hf O Hf O O O Gd O O O Li O Gd Gd Gd O O Li O Gd Gd O O", "tags": "100100010010101110101101110110001101111000110010000000101110111110110000222121121221112121122211111112121211212221111122122112111222221221222122111111111111111111", "positions_angstrom": [[2.517, 2.648, 10.208], [7.977, 2.748, 6.956], [0.426, 9.484, 7.539], [3.523, 6.904, 11.964], [2.584, 2.646, 5.829], [4.185, 0.449, 6.29], [9.515, 9.741, 5.352], [1.809, 5.84, 10.058], [2.039, 4.202, 7.855], [7.746, 1.691, 8.152], [8.794, 8.217, 12.094], [6.371, 1.012, 7.695], [3.351, 1.889, 9.017], [0.568, 9.525, 5.912], [6.964, 8.936, 15.545], [5.062, 4.313, 9.227], [2.183, 6.045, 11.655], [9.56, 9.828, 8.326], [6.596, 10.322, 10.21], [1.297, 8.131, 5.415], [8.571, 5.269, 10.416], [4.172, 0.706, 9.717], [8.597, 4.931, 5.715], [8.095, 3.254, 12.08], [7.777, 2.474, 9.647], [0.986, 1.656, 14.814], [0.085, 3.268, 6.327], [7.605, 6.126, 14.076], [4.793, 3.828, 10.82], [8.351, 9.051, 7.571], [9.152, 0.88, 8.156], [5.559, 10.349, 6.948], [2.562, 4.515, 12.182], [0.878, 6.619, 12.389], [2.138, 6.81, 7.591], [9.058, 0.44, 11.828], [9.621, 9.276, 9.81], [3.259, 2.032, 12.492], [0.261, 2.505, 13.641], [9.245, 4.48, 8.299], [2.243, 1.184, 7.981], [7.773, 6.522, 7.666], [8.781, 3.537, 10.659], [4.381, 8.291, 12.222], [9.147, 3.828, 6.791], [1.614, 5.299, 5.532], [3.376, 3.287, 11.502], [8.038, 7.598, 5.329], [1.598, 0.23, 5.579], [6.657, 4.666, 8.926], [1.607, 3.85, 6.337], [4.051, 5.562, 8.849], [10.165, 6.702, 6.695], [6.602, 9.758, 5.808], [6.419, 2.158, 14.734], [1.216, 6.734, 6.256], [1.479, 0.235, 14.207], [3.448, 9.219, 13.198], [5.153, 9.878, 9.714], [2.69, 1.112, 6.412], [6.39, 5.323, 14.797], [6.52, 5.368, 16.38], [3.923, 6.75, 15.48], [4.436, 8.835, 10.686], [9.602, 9.45, 11.429], [8.066, 5.465, 8.846], [4.457, 2.982, 8.436], [5.791, 1.337, 13.465], [8.619, 6.443, 6.293], [5.19, 9.317, 8.18], [2.451, 5.576, 8.603], [8.099, 9.102, 5.959], [5.312, 3.452, 21.723], [3.842, 6.953, 23.11], [2.547, 1.706, 23.485], [4.386, 3.104, 18.481], [4.989, 8.702, 23.536], [6.545, 5.118, 19.885], [3.834, 5.522, 16.617], [7.842, 3.454, 21.533], [6.836, 3.391, 17.849], [6.429, 5.202, 22.014], [1.178, 1.706, 22.01], [1.725, 1.728, 19.809], [2.387, 2.386, 15.235], [1.276, 6.593, 17.788], [1.179, 8.704, 22.008], [0.06, 5.042, 18.004], [10.24, 1.702, 23.537], [2.68, -0.315, 19.321], [6.877, -0.1, 17.737], [2.548, 8.707, 23.483], [2.546, 5.208, 23.484], [3.842, -0.048, 23.113], [7.964, 3.606, 19.427], [3.714, 8.396, 18.799], [2.727, 3.675, 19.438], [6.325, 3.744, 14.367], [1.631, 3.563, 17.751], [3.775, 5.438, 19.295], [5.361, 8.846, 17.644], [2.592, 6.954, 21.526], [1.44, 8.692, 19.961], [4.987, 5.202, 23.535], [1.675, 0.092, 17.76], [7.796, 5.205, 23.489], [6.892, 1.686, 19.813], [5.716, 1.678, 17.96], [0.062, 3.455, 21.724], [6.513, 8.817, 19.948], [0.063, 6.955, 21.722], [10.24, 8.704, 23.536], [9.093, 6.954, 23.116], [9.78, 3.18, 18.822], [-0.014, 1.475, 16.072], [5.39, 5.03, 17.966], [8.806, 5.517, 18.873], [7.618, 8.079, 13.878], [3.841, 3.452, 23.114], [7.842, -0.046, 21.531], [8.827, 8.484, 18.91], [7.798, 1.706, 23.49], [7.844, 6.953, 21.531], [0.502, 1.676, 18.012], [1.281, 5.136, 19.927], [6.43, 1.704, 22.015], [5.385, 1.713, 15.946], [4.325, 8.195, 16.104], [6.062, 7.053, 18.16], [2.592, -0.046, 21.527], [5.314, -0.046, 21.723], [9.095, -0.047, 23.114], [0.063, -0.046, 21.719], [1.177, 5.206, 22.01], [2.395, 6.967, 19.324], [4.989, 1.703, 23.54], [6.43, 8.704, 22.013], [8.002, -0.281, 19.434], [5.316, 6.953, 21.722], [9.092, 3.453, 23.117], [7.798, 8.706, 23.488], [7.622, 7.053, 19.428], [2.59, 3.454, 21.529], [10.239, 5.204, 23.538], [4.436, 0.209, 18.409], [1.926, 4.6, 15.494], [0.668, 9.601, 11.845], [-0.081, 4.788, 16.103], [5.9, 8.276, 12.807], [9.57, 6.461, 11.708], [7.923, 1.666, 14.985], [7.07, 1.312, 11.659], [1.135, 8.468, 13.748], [0.768, 1.476, 11.771], [2.439, 6.762, 14.828], [9.383, 0.591, 18.34], [8.951, 3.082, 13.871], [10.272, 3.012, 10.598], [8.673, -0.183, 16.066], [3.755, 0.715, 14.207], [4.996, 6.112, 14.412], [9.488, 8.868, 14.599]]}, "run_times": ["melt and quench of 2 cells with the learned potential PET-MAD, 64 runs (162 atoms): 2,185 to 7,418 s each on 4 vCPUs (AMD EPYC, Intel Xeon).", "r²SCAN relaxation in VASP, 126 runs (162 atoms): 1,263 to 5,955 s each on 16 vCPUs (AMD EPYC, Intel Xeon).", "HSE06 single point in VASP, 4 runs (162 atoms): 1,555 to 2,656 s each on 16 vCPUs (AMD EPYC)."]}